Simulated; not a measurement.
{"formula": "Li(O2)4", "space_group": "P2/m", "property": "surface energy and work function", "of": {"face": "(0 0 1)", "terminations": ["2 O, with 2 O at 0.47 Å beneath it as cut", "2 O, with Li at 0.24 Å beneath it as cut"]}, "method": {"name": "r²SCAN+rVV10 on a slab", "program": "dft", "known_error": "In our r²SCAN tests on four faces of Fe and Ni, work functions were 0.25 to 1.0 eV too low, and Fe's mean surface energy matched measurement; other magnets' are untested."}, "notes": ["The slab was started in the crystal's magnetic order, and no other was tried at the face.", "The surface stress is rough: in our test on one face of a metal, it went from 0.8 to 1.9 N/m with the mesh and the thickness.", "Layers, chains or molecules can stay where they began, with forces under the limit, so the outer atoms' moves are unsure.", "The moments are sizes, for each element's outermost atoms, however deep those lie. Each is within a sphere whose radius is about 0.4 of its atom's shortest bond, so a change in that bond at the face changes the value by that alone.", "The cut breaks 4.2 Li–O (2.06 Å) bonds per nm², for the two new faces together.", "The slab's two sides differ, so its energy and stress are their means, and any pair of numbers is in the order of the terminations.", "The slab is bare and stoichiometric. A learned potential (PET-OMat) chose its cut, and r²SCAN+rVV10 relaxed it from the crystal's own positions, with its middle held. A reconstruction may have been missed, and no other thickness was tried.", "The remaining notes are on the crystal's structure and ground state.", "r²SCAN+rVV10 can give a metal moments that are too large, or that the real one lacks, and can choose the wrong order."], "caution": "Some of these results are doubtful; see the notes after them.", "structure": {"cell": {"a": 4.127, "b": 5.707, "c": 4.862, "beta": 113.87}, "sites": [["Li", "1a", 0, 0, 0], ["O", "2m", 0.3346, 0, 0.4492], ["O", "2n", 0.3407, 0.5, 0.4442], ["O", "4o", 0.3366, 0.2509, 0.9455]], "relaxed_in": "r²SCAN+rVV10", "starting_structure": "a calculated one from the Alexandria database", "slab": {"atoms": 54, "thickness_A": 13.3, "surface_cell": {"a": 5.71, "b": 8.25, "gamma": 90.0}}}, "values": {"mean_surface_energy_J_per_m2": null, "work_function_eV": [5.12, 5.26], "mean_tensile_surface_stress_averaged_over_directions_N_per_m": 0.4, "outer_atoms_move_out_from_slab_middle_A": [{"O": {"least": 0.09, "greatest": 0.37}}, {"O": 0.04}], "moment_within_spheres_of_topmost_atoms_μB": [{"O": 0.55}, {"O": 0.52}], "their_moment_within_spheres_in_the_crystal_μB": [{"O": 0.49}, {"O": 0.49}]}, "ground_state": {"method": "r²SCAN+rVV10", "program": "dft", "energy_above_hull_meV_per_atom": 50, "magnetic_order": "antiferromagnetic", "kind_of_order_is_decided_in_this_method": false}, "notes_on_the_results": {"notes": ["Relaxed in a learned potential, the crystal would itself distort in this face's cell. That may have lowered the surface energy by up to 0.65 J/m², so it isn't given as a value. The slab's free planes may have distorted too, so its other values are less sure.", "Relaxing moves Li atoms by up to 1.2 Å, so the values are of a face that has rearranged, and may no longer end as it was cut.", "The remaining notes are on the crystal's structure and ground state.", "The crystal's relaxation began in space group P1 with 9 atoms in the primitive cell, and ended within 0.03 Å of the higher symmetry of space group P2/m.", "Another structure of this formula, one from the Materials Project in space group R-3m, lies 7 meV per atom below the crystal.", "The magnetic order is undecided, since the lowest states are too close to rank with confidence.", "The crystal's O₂ or O₃ groups have unpaired electrons, which r²SCAN+rVV10 spreads into a band. The superoxides of K, Rb and Cs are really insulators (Kováčik et al., 2012, arXiv:1206.1423), and this crystal may well be one too."]}, "run_times": {"this_property": ["The learned potential PET-OMat, first guess at the structure, which DFT may not use (18 atoms): 15 s on 4 vCPUs (Intel Xeon).", "The learned potential PET-OMat, screening and relaxations of candidate slabs, 4 runs: from 2.6 min (at most 96 atoms, 1 face) to 11 min (at most 96 atoms, 12 faces) on 16 vCPUs, summing to 21 min.", "r²SCAN+rVV10 relaxation in a fixed cell, 4 runs (spin-polarised, cell with vacuum): from 84 s (36 atoms, 40 k-points, 6 steps) to 6.9 min (54 atoms, 35 k-points, 12 steps) on 16 vCPUs (Intel Xeon), summing to 13 min.", "r²SCAN+rVV10 single point, 7 runs (spin-polarised): from 50 s (18 atoms, 1,064 k-points) to 4.3 min (54 atoms, 70 k-points, cell with vacuum) on 16 vCPUs, summing to 13 min.", "Together these used 13 vCPU-hours.", "These runs were for 4 cuts of its faces together."]}}